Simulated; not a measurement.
{"formula": "Sr2Ca3Au4", "space_group": "P2_1/c", "property": "plasma frequency and Fermi velocity", "method": {"name": "r²SCAN", "program": "The DFT code and BoltzTraP2 26.3.1", "known_error": "In our tests on 28 metals, its plasma frequencies missed the measured ones by 13% in the median and were mostly too high, most of all in the magnets Fe and FeSn, at 1.7 and 2.6 times the measured."}, "notes": ["BoltzTraP2 interpolated the bands from 2425 irreducible k-points. The sums over the Fermi surface are at 300 K, without spin–orbit coupling. The plasma frequency is Drude's, unscreened. All electrons are taken to have one mean free path λ, which isn't calculated. Correlations that make electrons heavier are left out."], "values": {"plasma_frequency_eV": 2.64, "rms_fermi_velocity_1e5_m_per_s": 3.79, "resistivity_times_mean_free_path_1e-16_ohm_m2": 28.6, "lowest_plasma_frequency_eV": 2.37, "highest_plasma_frequency_eV": 2.93, "resistivity_times_mean_free_path_along_best_axis_1e-16_ohm_m2": 24.4, "resistivity_times_mean_free_path_along_worst_axis_1e-16_ohm_m2": 34.6}, "structure": {"cell": {"a": 8.179, "b": 8.147, "c": 7.989, "beta": 109.4}, "sites": [["Sr", "4e", 0.3067, 0.1757, 0.4314], ["Ca", "2a", 0, 0, 0], ["Ca", "4e", 0.2526, 0.6698, 0.2525], ["Au", "4e", 0.0031, 0.127, 0.6274], ["Au", "4e", 0.4169, 0.5376, 0.6355]], "relaxed_in": "r²SCAN", "starting_structure": "a calculated one from the Alexandria database"}, "ground_state": {"method": "r²SCAN", "program": "dft", "energy_above_hull_meV_per_atom": 0, "magnetic_order": "none"}, "notes_on_the_results": {"notes": ["The plasma frequency is 2.93 eV along b, 2.60 at 9° from the normal to the bc plane and 2.37 at 9° from c, with a root mean square of 2.64. On their own k-mesh, these sums have 0.52 states per eV and atom at the Fermi level.", "The resistivity times λ is 24.4 × 10⁻¹⁶ Ω m² along b, 28.7 at 8° from the normal to the bc plane and 34.6 at 8° from c, with a harmonic mean of 28.6."]}, "run_times": {"this_property": ["r²SCAN single point with band energies, 12 runs (18 atoms, 90 k-points): from 19 s (bands at 52 k-points) to 87 s (bands at 809 k-points) on 16 vCPUs (AMD EPYC), summing to 14 min.", "BoltzTraP2, band interpolation and Boltzmann transport, 5 runs (18 atoms, 9 bands): from 2 s (52 irreducible k-points) to 30 s (2,425 irreducible k-points) on 4 vCPUs (AMD EPYC), summing to 46 s.", "Together these used 3.7 vCPU-hours."]}}